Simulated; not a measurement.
{"series": "added Br, on bare Mo(110)", "what_changes": "the coverage", "about": "These values are gathered from the members' own records, and the series may have further members that aren't given here. A pair of members is compared in the methods that have both. The methods disagree on it if two put it in opposite orders, each by more than any stated margin, and it's otherwise too close to tell if one is within that margin. Signs are counted likewise. A percentage is null where the mean size is within the margin. Agreement between methods doesn't show that they're right.", "quantities": [{"quantity": "the mean energy of 1/2 Br₂(g) → Br(surface), in eV", "methods_and_checks": ["r²SCAN+rVV10, on the lowest structures that a search on learned potentials and DFT's relaxations found. A mean or a change counts from the starting surface. RPBE and rev-vdW-DF2 are single points on the r²SCAN+rVV10 structures and lattice, and of those only rev-vdW-DF2 has dispersion. The cell keeps the untreated lattice, so a modified layer can be strained. Energies have no zero-point, thermal or spin–orbit terms, and none is a barrier. Against measurements, r²SCAN+rVV10 overbound atoms on metals by a mean 12% of their bonds (28% for halogens), where RPBE erred by 5%, and its shifts of levels were off by 38%. Both missed our marks."], "members": [{"member": "1.2 per nm², or 1/12 for each (1×1) cell of the unreconstructed face", "note": "The added atoms lie on the surface, and break none of its back bonds.", "r²SCAN+rVV10": -3.08, "RPBE": -2.33, "rev-vdW-DF2": -2.82}, {"member": "3.6 per nm², or 1/4 for each (1×1) cell of the unreconstructed face", "note": "The added atoms lie on the surface, and break none of its back bonds.", "r²SCAN+rVV10": -3.09, "RPBE": -2.35, "rev-vdW-DF2": -2.84}, {"member": "4.8 per nm², or 1/3 for each (1×1) cell of the unreconstructed face", "note": "The added atoms lie on the surface, and break none of its back bonds.", "r²SCAN+rVV10": -3.07, "RPBE": -2.31, "rev-vdW-DF2": -2.82}, {"member": "7.2 per nm², or 1/2 for each (1×1) cell of the unreconstructed face", "note": "The added atoms lie on the surface, and break none of its back bonds.", "r²SCAN+rVV10": -2.88, "RPBE": -2.07, "rev-vdW-DF2": -2.63}, {"member": "10.7 per nm², or 3/4 for each (1×1) cell of the unreconstructed face", "note": "The added atoms lie on the surface, and break none of its back bonds.", "r²SCAN+rVV10": -2.21, "RPBE": -1.38, "rev-vdW-DF2": -2.01}, {"member": "14.3 per nm², or 1 for each (1×1) cell of the unreconstructed face", "note": "Back bonds broken in the cell: 6. Added atoms that lie beneath a neighbour: 1. Atoms other than H, N, O, S and halogens that lie over 1.2 Å from the starting places that they best match: 1 Mo (up to 6.7 Å; 1 lifted by over 1.5 Å, and at most 5.4). A lifted Mo is in a nearly free MoBr₄ molecule, as its one bond to the rest is 3.08 Å long, against 2.39 for its shortest. DFT also reached a lower structure, which doesn't count, as MoBr₅ had come off it. The lowest that doesn't count lies 0.07 eV a cell below this one (under 1% of the first reaction's size). Its own record lists a doubt.", "r²SCAN+rVV10": -1.92, "RPBE": -1.24, "rev-vdW-DF2": -1.7}], "agreement": {"margin": 0.03, "all methods": {"on_each_member's_sign": {"agree": 6, "disagree": 0}, "on_each_pair's_order": {"agree": 12, "disagree": 0, "too_close_to_tell": 3}}, "RPBE against r²SCAN+rVV10": {"on_each_member's_sign": {"agree": 6, "disagree": 0}, "on_each_pair's_order": {"agree": 12, "disagree": 0, "too_close_to_tell": 3}, "mean_difference": 0.762, "mean_absolute_difference_as_percent_of_the_mean_size": 28.1, "mean_absolute_difference_in_changes_between_members_as_percent_of_their_mean_size": 11.2}, "rev-vdW-DF2 against r²SCAN+rVV10": {"on_each_member's_sign": {"agree": 6, "disagree": 0}, "on_each_pair's_order": {"agree": 12, "disagree": 0, "too_close_to_tell": 3}, "mean_difference": 0.238, "mean_absolute_difference_as_percent_of_the_mean_size": 8.8, "mean_absolute_difference_in_changes_between_members_as_percent_of_their_mean_size": 4.5}}}, {"quantity": "the change of the work function, in eV", "methods_and_checks": [{"for": ["1.2 per nm², or 1/12 for each (1×1) cell of the unreconstructed face", "3.6 per nm², or 1/4 for each (1×1) cell of the unreconstructed face", "4.8 per nm², or 1/3 for each (1×1) cell of the unreconstructed face", "7.2 per nm², or 1/2 for each (1×1) cell of the unreconstructed face", "10.7 per nm², or 3/4 for each (1×1) cell of the unreconstructed face"], "about": "r²SCAN+rVV10, on the lowest structures that a search on learned potentials and DFT's relaxations found. A mean or a change counts from the starting surface. RPBE and rev-vdW-DF2 are single points on the r²SCAN+rVV10 structures and lattice, and of those only rev-vdW-DF2 has dispersion. The cell keeps the untreated lattice, so a modified layer can be strained. Energies have no zero-point, thermal or spin–orbit terms, and none is a barrier. Against measurements, r²SCAN+rVV10 overbound atoms on metals by a mean 12% of their bonds (28% for halogens), where RPBE erred by 5%, and its shifts of levels were off by 38%. Both missed our marks."}, {"for": ["14.3 per nm², or 1 for each (1×1) cell of the unreconstructed face"], "about": "r²SCAN+rVV10, on the lowest structures that a search on learned potentials and DFT's relaxations found. A mean or a change counts from the starting surface. RPBE and rev-vdW-DF2 are single points on the r²SCAN+rVV10 structures and lattice, and of those only rev-vdW-DF2 has dispersion. The cell keeps the untreated lattice, so a modified layer can be strained. Energies have no zero-point, thermal or spin–orbit terms, and none is a barrier. Against measurements, r²SCAN+rVV10 overbound atoms on metals by a mean 12% of their bonds (28% for halogens), where RPBE erred by 5%, and its shifts of levels were off by 38%. Both missed our marks. A rebuilt layer's shift of levels depends on the structure that its search ended in, which all the methods share. In 76 such layers a second search moved it by a mean 22% (0.24 eV) in r²SCAN+rVV10, and by up to 2 eV, with a change of sign. It moved 78 plain overlayers' shifts by a mean 4%, and seven of those by 0.05 to 0.5 eV."}], "members": [{"member": "1.2 per nm², or 1/12 for each (1×1) cell of the unreconstructed face", "r²SCAN+rVV10": -0.13, "RPBE": -0.11, "rev-vdW-DF2": -0.13}, {"member": "3.6 per nm², or 1/4 for each (1×1) cell of the unreconstructed face", "r²SCAN+rVV10": -0.31, "RPBE": -0.25, "rev-vdW-DF2": -0.32}, {"member": "4.8 per nm², or 1/3 for each (1×1) cell of the unreconstructed face", "r²SCAN+rVV10": -0.24, "RPBE": -0.18, "rev-vdW-DF2": -0.28}, {"member": "7.2 per nm², or 1/2 for each (1×1) cell of the unreconstructed face", "r²SCAN+rVV10": -0.31, "RPBE": -0.26, "rev-vdW-DF2": -0.34}, {"member": "10.7 per nm², or 3/4 for each (1×1) cell of the unreconstructed face", "r²SCAN+rVV10": 0.48, "RPBE": 0.43, "rev-vdW-DF2": 0.35}, {"member": "14.3 per nm², or 1 for each (1×1) cell of the unreconstructed face", "note": "Its own record lists a doubt.", "r²SCAN+rVV10": 0.55, "RPBE": 0.59, "rev-vdW-DF2": 0.44}], "agreement": {"margin": 0.03, "all methods": {"on_each_member's_sign": {"agree": 6, "disagree": 0}, "on_each_pair's_order": {"agree": 14, "disagree": 0, "too_close_to_tell": 1}}, "RPBE against r²SCAN+rVV10": {"on_each_member's_sign": {"agree": 6, "disagree": 0}, "on_each_pair's_order": {"agree": 14, "disagree": 0, "too_close_to_tell": 1}, "mean_difference": 0.03, "mean_absolute_difference_as_percent_of_the_mean_size": 13.9, "mean_absolute_difference_in_changes_between_members_as_percent_of_their_mean_size": 10.0}, "rev-vdW-DF2 against r²SCAN+rVV10": {"on_each_member's_sign": {"agree": 6, "disagree": 0}, "on_each_pair's_order": {"agree": 14, "disagree": 0, "too_close_to_tell": 1}, "mean_difference": -0.0533, "mean_absolute_difference_as_percent_of_the_mean_size": 15.8, "mean_absolute_difference_in_changes_between_members_as_percent_of_their_mean_size": 14.2}}}, {"quantity": "the energy to take off Mo(g), in eV", "methods_and_checks": ["r²SCAN+rVV10. Each value is one local removal from the lowest structure that a search found, with ligands from within 5 Å. What stays behind was only relaxed, so a value is an upper bound, and can jump by several eV between members with the atom that was within reach and how well its hole heals. All the methods share those structures, so their agreement doesn't make such a jump a trend in etching. None has been checked against a measurement. RPBE and rev-vdW-DF2 are single points on the r²SCAN+rVV10 structures and lattice, and of those only rev-vdW-DF2 has dispersion. The cell keeps the untreated lattice, so a modified layer can be strained. Energies have no zero-point, thermal or spin–orbit terms, and none is a barrier."], "members": [{"member": "1.2 per nm², or 1/12 for each (1×1) cell of the unreconstructed face", "note": "Bonds cut: 6 Mo–Mo and 1 Mo–Br.", "r²SCAN+rVV10": 7.21, "RPBE": 6.73, "rev-vdW-DF2": 7.9}, {"member": "3.6 per nm², or 1/4 for each (1×1) cell of the unreconstructed face", "note": "Bonds cut: 6 Mo–Mo and 1 Mo–Br.", "r²SCAN+rVV10": 7.22, "RPBE": 6.75, "rev-vdW-DF2": 7.94}, {"member": "4.8 per nm², or 1/3 for each (1×1) cell of the unreconstructed face", "note": "Bonds cut: 6 Mo–Mo and 1 Mo–Br.", "r²SCAN+rVV10": 7.12, "RPBE": 6.6, "rev-vdW-DF2": 7.85}, {"member": "7.2 per nm², or 1/2 for each (1×1) cell of the unreconstructed face", "note": "Bonds cut: 6 Mo–Mo and 1 Mo–Br.", "r²SCAN+rVV10": 7.02, "RPBE": 6.45, "rev-vdW-DF2": 7.72}], "agreement": {"margin": 0.03, "all methods": {"on_each_member's_sign": {"agree": 4, "disagree": 0}, "on_each_pair's_order": {"agree": 5, "disagree": 0, "too_close_to_tell": 1}}, "RPBE against r²SCAN+rVV10": {"on_each_member's_sign": {"agree": 4, "disagree": 0}, "on_each_pair's_order": {"agree": 5, "disagree": 0, "too_close_to_tell": 1}, "mean_difference": -0.51, "mean_absolute_difference_as_percent_of_the_mean_size": 7.1, "mean_absolute_difference_in_changes_between_members_as_percent_of_their_mean_size": 49.3}, "rev-vdW-DF2 against r²SCAN+rVV10": {"on_each_member's_sign": {"agree": 4, "disagree": 0}, "on_each_pair's_order": {"agree": 5, "disagree": 0, "too_close_to_tell": 1}, "mean_difference": 0.71, "mean_absolute_difference_as_percent_of_the_mean_size": 9.9, "mean_absolute_difference_in_changes_between_members_as_percent_of_their_mean_size": 20.3}}}, {"quantity": "the energy to take off MoBr₄(g), in eV", "methods_and_checks": ["r²SCAN+rVV10. Each value is one local removal from the lowest structure that a search found, with ligands from within 5 Å. What stays behind was only relaxed, so a value is an upper bound, and can jump by several eV between members with the atom that was within reach and how well its hole heals. All the methods share those structures, so their agreement doesn't make such a jump a trend in etching. None has been checked against a measurement. RPBE and rev-vdW-DF2 are single points on the r²SCAN+rVV10 structures and lattice, and of those only rev-vdW-DF2 has dispersion. The cell keeps the untreated lattice, so a modified layer can be strained. Energies have no zero-point, thermal or spin–orbit terms, and none is a barrier."], "members": [{"member": "4.8 per nm², or 1/3 for each (1×1) cell of the unreconstructed face", "note": "Bonds cut: 6 Mo–Mo and 11 Mo–Br. It had 1 of its 4 ligands, and took 3 from other atoms.", "r²SCAN+rVV10": 10.61, "RPBE": 7.74, "rev-vdW-DF2": 10.18}, {"member": "7.2 per nm², or 1/2 for each (1×1) cell of the unreconstructed face", "note": "Bonds cut: 6 Mo–Mo and 11 Mo–Br. It had 1 of its 4 ligands, and took 3 from other atoms.", "r²SCAN+rVV10": 9.39, "RPBE": 6.18, "rev-vdW-DF2": 8.99}, {"member": "10.7 per nm², or 3/4 for each (1×1) cell of the unreconstructed face", "note": "Bonds cut: 5 Mo–Br and 6 Mo–Mo. It had 1 of its 4 ligands, and took 3 from other atoms.", "r²SCAN+rVV10": 2.84, "RPBE": -0.54, "rev-vdW-DF2": 2.98}, {"member": "14.3 per nm², or 1 for each (1×1) cell of the unreconstructed face", "note": "Bonds cut: 1 Mo–Br. It had 4 of its 4 ligands already. Its own record lists a doubt.", "r²SCAN+rVV10": 0.59, "RPBE": -0.54, "rev-vdW-DF2": 0.48}], "agreement": {"margin": 0.03, "all methods": {"on_each_member's_sign": {"agree": 2, "disagree": 2}, "on_each_pair's_order": {"agree": 5, "disagree": 0, "too_close_to_tell": 1}}, "RPBE against r²SCAN+rVV10": {"on_each_member's_sign": {"agree": 2, "disagree": 2}, "on_each_pair's_order": {"agree": 5, "disagree": 0, "too_close_to_tell": 1}, "mean_difference": -2.65, "mean_absolute_difference_as_percent_of_the_mean_size": 45.2, "mean_absolute_difference_in_changes_between_members_as_percent_of_their_mean_size": 19.4}, "rev-vdW-DF2 against r²SCAN+rVV10": {"on_each_member's_sign": {"agree": 4, "disagree": 0}, "on_each_pair's_order": {"agree": 6, "disagree": 0}, "mean_difference": -0.2, "mean_absolute_difference_as_percent_of_the_mean_size": 4.6, "mean_absolute_difference_in_changes_between_members_as_percent_of_their_mean_size": 5.5}}}, {"quantity": "the energy to take off MoBr₅(g), in eV", "methods_and_checks": ["r²SCAN+rVV10. Each value is one local removal from the lowest structure that a search found, with ligands from within 5 Å. What stays behind was only relaxed, so a value is an upper bound, and can jump by several eV between members with the atom that was within reach and how well its hole heals. All the methods share those structures, so their agreement doesn't make such a jump a trend in etching. None has been checked against a measurement. RPBE and rev-vdW-DF2 are single points on the r²SCAN+rVV10 structures and lattice, and of those only rev-vdW-DF2 has dispersion. The cell keeps the untreated lattice, so a modified layer can be strained. Energies have no zero-point, thermal or spin–orbit terms, and none is a barrier."], "members": [{"member": "7.2 per nm², or 1/2 for each (1×1) cell of the unreconstructed face", "note": "Bonds cut: 6 Mo–Mo and 14 Mo–Br. It had 1 of its 5 ligands, and took 4 from other atoms. With the rest in its lowest known form it would be 11.59 eV in r²SCAN+rVV10.", "r²SCAN+rVV10": 11.98, "RPBE": 8.23, "rev-vdW-DF2": 11.15}, {"member": "10.7 per nm², or 3/4 for each (1×1) cell of the unreconstructed face", "note": "Bonds cut: 9 Mo–Br and 6 Mo–Mo. It had 2 of its 5 ligands, but by the net change it left 1 of those behind, and took 4 from other atoms. With the rest in its lowest known form it would be 4.95 eV in r²SCAN+rVV10.", "r²SCAN+rVV10": 5.23, "RPBE": 1.17, "rev-vdW-DF2": 4.91}, {"member": "14.3 per nm², or 1 for each (1×1) cell of the unreconstructed face", "note": "Bonds cut: 2 Mo–Br. It had 5 of its 5 ligands already. With the rest in its lowest known form it would be 0.82 eV in r²SCAN+rVV10. Its own record lists a doubt.", "r²SCAN+rVV10": 1.12, "RPBE": -0.95, "rev-vdW-DF2": 0.64}], "agreement": {"margin": 0.03, "all methods": {"on_each_member's_sign": {"agree": 2, "disagree": 1}, "on_each_pair's_order": {"agree": 3, "disagree": 0}}, "RPBE against r²SCAN+rVV10": {"on_each_member's_sign": {"agree": 2, "disagree": 1}, "on_each_pair's_order": {"agree": 3, "disagree": 0}, "mean_difference": -3.29, "mean_absolute_difference_as_percent_of_the_mean_size": 53.9, "mean_absolute_difference_in_changes_between_members_as_percent_of_their_mean_size": 18.3}, "rev-vdW-DF2 against r²SCAN+rVV10": {"on_each_member's_sign": {"agree": 3, "disagree": 0}, "on_each_pair's_order": {"agree": 3, "disagree": 0}, "mean_difference": -0.543, "mean_absolute_difference_as_percent_of_the_mean_size": 8.9, "mean_absolute_difference_in_changes_between_members_as_percent_of_their_mean_size": 4.7}}}]}